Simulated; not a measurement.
{"formula": "ScAuGe", "space_group": "Pnma", "property": "Mössbauer parameters", "of": {"nucleus": "197Au"}, "method": {"name": "r²SCAN", "program": "dft", "known_error": "Those of linear gold(I) were 11 to 38% too small, and those of square-planar gold(III) up to 1.9 mm/s off, most of all where the measured one is near zero."}, "notes": ["Spin–orbit coupling is left out, which can move the gradients at and beside Au. In our tests it moved some heavy elements' by next to nothing, and Bi's in Bi₂Se₃ by over half."], "caution": "The crystal's structure or ground state is in some doubt; see the notes after the results.", "values": {"sites": {"Au": {"isomer_shift_mm_per_s": null, "quadrupole_splitting_mm_per_s": -0.95, "Vzz_1e21_V_per_m2": -8.59, "asymmetry": 0.53, "Vzz_axis": "at 29° to its shortest bond (to Ge)"}}}, "structure": {"cell": {"a": 6.81, "b": 4.095, "c": 7.821}, "sites": [["Sc", "4c", 0.0295, 0.25, 0.1844], ["Au", "4c", 0.1482, 0.25, 0.5613], ["Ge", "4c", 0.2399, 0.25, 0.8783]], "relaxed_in": "r²SCAN", "starting_structure": "a calculated one from the Open Quantum Materials Database"}, "ground_state": {"method": "r²SCAN", "program": "dft", "energy_above_hull_meV_per_atom": 27, "magnetic_order": "none"}, "notes_on_the_results": {"notes": ["The parameters are for atoms at rest. Velocities are for the γ ray of 77.3 keV. The splitting has the sign of eQVzz, for the ground level's tabulated quadrupole moment Q of +547 mb (Stone, IAEA, INDC(NDS)-0833, 2021).", "At Au the isomer shift comes out as +2.04 mm/s.", "By Löwdin's projections in the DFT code, Au's d orbitals hold 9.59 electrons, and dxy + dx²−y² − (dxz + dyz)/2 − dz² is +0.05, with z along the axis of Vzz. These counts move charge from anions to cations, so they compare only between sites with like neighbours, and to about 0.03 electron. A positive imbalance makes Vzz more positive, but uneven p orbitals, which aren't counted, often outweigh it.", "The isomer shift is against a source in Pt, from the density at the nucleus by a straight line that is fitted to the measured shifts of 12 sites. It misses those by nearly a fifth of their range, so the shift isn't given as a value.", "The remaining notes are on the crystal's structure and ground state.", "The crystal lies 27 meV per atom above another structure of this formula, a measured one (COD 1510169) in space group P6_3mc.", "The ground state's bands, in r²SCAN, touch or overlap only slightly, and that functional can close a real gap."]}, "run_times": {"this_property": ["r²SCAN single point with electric field gradients (12 atoms, 840 k-points): 62 s on 4 vCPUs (Intel Xeon).", "r²SCAN single point with electric field gradients on a coarser k-mesh as a check (12 atoms, 420 k-points): 72 s on 4 vCPUs (Intel Xeon).", "r²SCAN single point (12 atoms, 420 k-points): 24 s on 16 vCPUs (Intel Xeon).", "Together these used 15 vCPU-minutes."]}}